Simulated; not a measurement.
{"formula": "LaMgCu2Ga2", "space_group": "P-3m1", "property": "orbital make-up of the electronic states", "method": {"name": "r²SCAN, with Löwdin's projections of the states", "program": "our DFT code", "known_error": "In our tests on 61 crystals, our DFT code and VASP agreed within 0.05 eV on a centre and 1 point on a share nine times in ten, but another choice of orbitals often changes a share by 10 to 60% of itself, and typically moves a centre by 0.1 eV, or by 0.3 for an early metal's d and 0.7 for a metal's p."}, "notes": ["Our DFT code projects the states on free atoms' orbitals, made orthogonal by Löwdin's method, and our own script averages over energy, so counts and shares are approximate.", "A shell's centre is the mean energy of the middle 80% of its filled states, over all its element's atoms, and its marks are the means around their 10% and 90% points. Its count includes its share of the bonds, so a formally empty shell has one too.", "Energies are from the Fermi level, and states are counted down to −12 eV, or −17 for La 5d, Ga 4s and Ga 4p. A shell may have gaps between its marks, so its centre is a mean and needn't be a level. Weight in a distant band can pull a mark far out, and the centre too.", "Densities of states are of both spins, and are converged to about 5%, except beside narrow peaks and in dips. Those at the Fermi level are averaged over about 0.1 eV, so beside a steep edge they take in its tail.", "The rest of the states lies in shells that aren't named, such as most elements' outer s, or in no orbital, as between the atoms. Most metals' empty p shells aren't projected on, so their neighbours' counts and shares take in part of that weight.", "The d shell of La is wide enough to take in part of the neighbours' states, so its weight in the filled states and at the Fermi level can be too high.", "The f shell of La is empty in the free atom, so its count is mixed in from other states, and its weight in the filled states and at the Fermi level depends much on the projection."], "structure": {"cell": {"a": 4.264, "c": 7.179}, "sites": [["La", "1a", 0, 0, 0], ["Mg", "1b", 0, 0, 0.5], ["Cu", "2d", "1/3", "2/3", 0.3266], ["Ga", "2d", "1/3", "2/3", 0.7068]], "relaxed_in": "r²SCAN", "starting_structure": "a calculated one from the Alexandria database"}, "values": {"filled_shells": {"La 5d": {"electrons_per_atom": 2.2, "centre_eV": -1.86, "lower_mark_eV": -5.9, "upper_mark_eV": -0.2}, "La 4f": {"electrons_per_atom": 0.1, "centre_eV": -1.52, "lower_mark_eV": -4.3, "upper_mark_eV": -0.2}, "Cu 3d": {"electrons_per_atom": 9.7, "centre_eV": -3.23, "lower_mark_eV": -3.9, "upper_mark_eV": -2.6}, "Ga 4s": {"electrons_per_atom": 1.4, "centre_eV": -6.37, "lower_mark_eV": -8.4, "upper_mark_eV": -2.2}, "Ga 4p": {"electrons_per_atom": 2.8, "centre_eV": -2.31, "lower_mark_eV": -5.3, "upper_mark_eV": -0.4}}, "states_at_the_fermi_level_per_eV_per_atom": 0.55, "mean_states_per_eV_per_atom_in_ranges_from_the_fermi_level": {"−1.5 to 0 eV": 0.5, "−0.3 to 0 eV": 0.56, "0 to 0.3 eV": 0.51, "0 to 1.5 eV": 0.35}, "shares_at_the_fermi_level_percent": {"La 5d": 41, "Ga 4p": 38, "Cu 3d": 8, "La 4f": 2, "Ga 4s": 2, "the rest": 9}, "states_at_the_fermi_level_per_eV_per_atom_of_its_element": {"La 5d": 1.36, "La 4f": 0.08, "Cu 3d": 0.13, "Ga 4s": 0.029, "Ga 4p": 0.62}}, "ground_state": {"method": "r²SCAN", "program": "our DFT code", "energy_above_hull_meV_per_atom": 53, "magnetic_order": "none"}, "notes_on_the_results": {"notes": ["Within 1.5 eV of the Fermi level the density of states, per eV and atom and averaged over about 0.1 eV, is highest (0.65) at −0.85 eV. It stays above half of that from −1.38 to +1.03 eV. Within 1.5 eV of the Fermi level it is lowest (0.16) at +1.30 eV."]}, "run_times": {"this_property": ["Our DFT code, r²SCAN single point with density of states (6 atoms, 500 k-points, 2,916-point k-mesh for the density of states): 13 s on 16 vCPUs (AMD EPYC)."]}}